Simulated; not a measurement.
{"formula": "Sc3Mn7B2", "space_group": "R-3m", "property": "magnetocrystalline anisotropy and orbital moments", "method": {"name": "r²SCAN with spin–orbit coupling, in the projected form, by second variation, summed by tetrahedra, without the spins' canting", "program": "dft", "known_error": "On 20 ferromagnetic metals in our tests, given their measured structures and orders, it had the measured easy direction for 16 and the anisotropy constant within a factor of two for 10, but another order can reverse its sign. r²SCAN has no unique form for spins that can tilt. On 60 random magnets with small cells, in the DFT code but with smearing, older PAW data and coarser k-meshes, the spin–orbit part in its multicollinear form, which we trust less, differed from the projected form's by a median of 21%, and had the other sign for 6."}, "notes": ["The anisotropy is for 0 K, and includes the dipolar energy. We haven't tested the orbital moments against measurements.", "The remaining notes are on the crystal's structure and ground state.", "r²SCAN can give a metal moments that are too large, or that the real one lacks, and can choose the wrong order.", "r²SCAN's large moments on Mn made several metals' volumes over 5% too large in our tests."], "caution": "The crystal's structure or ground state is in some doubt; see the notes after the results.", "structure": {"cell": {"a": 5.172, "c": 21.52}, "sites": [["Sc", "3a", 0, 0, 0], ["Sc", "6c", 0, 0, 0.141], ["Mn", "3b", 0, 0, 0.5], ["Mn", "18h", 0.1641, 0.8359, 0.2634], ["B", "6c", 0, 0, 0.3356]], "relaxed_in": "r²SCAN", "starting_structure": "a calculated one from the Alexandria database"}, "values": {"anisotropy_constant_MJ_per_m3": 0.02, "anisotropy_energy_meV_per_magnetic_atom": 0.003, "hard_axis": "[0.50 1 −0.93]", "direction_is_clear_of_the_k_point_error": false, "orbital_moments_μB": {"spins along [0.50 1 0.05]": {"Sc2": 0.003, "Mn1": 0.012, "Mn2": 0.011}, "spins along a": {"Sc2": -0.001, "Mn1": 0.01, "Mn2": 0.008}}}, "ground_state": {"method": "r²SCAN", "program": "dft", "energy_above_hull_meV_per_atom": 72, "magnetic_order": "antiferromagnetic"}, "notes_on_the_results": {"notes": ["In the calculated order, spins are opposed in 2/3 of the Mn2–Mn2 pairs at 2.55 Å and in all of the Mn1–Mn2 pairs at 2.58 Å. An element's sites are numbered as they come in the structure. The real crystal's pattern can be another.", "Spin–orbit coupling is added to the collinear state by second variation. In r²SCAN the spin moments within atomic spheres are Sc2 ±0.16; Mn1 ±3.37; Mn2 ±2.77 and ±2.43; B ±0.16 μB.", "The easiest direction comes out as [0.50 1 0.05]. Spins along a cost 0.0030 meV per magnetic atom more, and along [0.50 1 −0.93], the hardest, 0.1099. The barrier between the first two is K = 0.020 MJ/m³, to within about 0.019 from the k-points and how they are summed. K is too near its error, so which direction is easier isn't settled. The order has less symmetry than the crystal, and this is for the domain whose spins are reversed by the shortest step along [110] and kept by that along a.", "In meV per magnetic atom, the energy along a less that along [0.50 1 0.05] is made of +0.044 from spin–orbit coupling in second variation with smearing, +0.006 from removing the smearing and −0.047 from the dipolar fields between the atoms (without a sample's shape). Half the change in each element's spin–orbit energy is Sc −0.001, Mn +0.046, B +0.000. That splits what two elements cause together equally between them, and would add up to the first part if second order were exact.", "Orbital moments are means over a site's atoms, projected on orthogonalised (Löwdin) atomic orbitals, in second variation, and positive where parallel to the atom's spin.", "The dipolar part is summed over the spin density of the run without spin–orbit coupling. It leaves out each atom's field on itself, taking an atom to be all the points that lie nearest to it.", "In its projected form, r²SCAN sees the spin density only along the direction that is being tested, so a tilt of the spins away from that direction has no exchange field. Symmetry lets the spins cant when they lie along some of these directions. The projected form leaves out the energy of that canting, which can exceed the whole anisotropy, and reverse its sign.", "The finest k-mesh has 1,024 points. The directions' energies are summed on it by tetrahedra, which have no smearing but converge more slowly with the k-mesh. The density, the spin and orbital moments and the elements' shares have a Gaussian smearing of 0.1 eV. The PAW data and the cutoff, of 528 eV, are the defaults of the DFT code.", "The remaining notes are on the crystal's structure and ground state.", "In its magnetic order, a distortion strains the crystal by up to 0.9% and shifts atoms by up to 0.08 Å, which is averaged out in the structure that is given."]}, "run_times": {"this_property": ["r²SCAN single point (24 atoms, 128 k-points, spin-polarised): 96 s on 8 vCPUs (Intel Xeon).", "NumPy and SciPy, dipolar sum over the spin density: 29 s on 8 vCPUs (Intel Xeon).", "r²SCAN single point with force-theorem magnetic anisotropy, continued from the converged state, 2 runs (24 atoms, 128 k-points, spin-polarised): 4.5 min and 17 min (1,024-point k-mesh for the non-self-consistent bands) on 8 vCPUs (Intel Xeon).", "Together these used 3.1 vCPU-hours."]}}